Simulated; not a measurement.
{"formula": "AgCu2SbTe4", "space_group": "I-42m", "property": "surface energy and work function", "of": {"face": "(1 0 1)", "terminations": ["Ag, with Te at 0.58 Å beneath it as cut", "Te, with Cu at 0.80 Å, Te at 1.56 Å and Sb at 2.18 Å beneath it as cut"]}, "method": {"name": "r²SCAN+rVV10 on a slab", "program": "dft", "known_error": "In our r²SCAN tests, work functions were 0.2 eV too low on average and up to 0.7 (37 faces of 16 crystals), and five elements' mean surface energies within 21% of measurement; compounds' are untested."}, "notes": ["The surface stress is rough: in our test on one face of a metal, it went from 0.8 to 1.9 N/m with the mesh and the thickness.", "The cut breaks 4.7 Ag–Te (2.76 Å) and 4.7 Cu–Te (2.55 Å) bonds per nm², for the two new faces together.", "The slab's two sides differ, so its energy and stress are their means, and any pair of numbers is in the order of the terminations.", "The slab is bare and stoichiometric. A learned potential (PET-OMat) chose its cut and starting positions, from which r²SCAN+rVV10 relaxed it, with its middle held. A reconstruction may have been missed, and no other thickness was tried.", "The values leave out spin–orbit coupling.", "The remaining notes are on the crystal's structure and ground state.", "r²SCAN+rVV10 puts Cu's and Ag's filled d levels too high, so such a compound's gap is typically 0.6 to 1.1 eV too narrow, and can close."], "caution": "Some of these results are doubtful; see the notes after them.", "values": {"mean_surface_energy_J_per_m2": 0.49, "work_function_eV": [4.38, 5.15], "mean_tensile_surface_stress_averaged_over_directions_N_per_m": 0.0, "outer_atoms_move_out_from_slab_middle_A": [{"Ag": -0.97}, {"Te": -0.16}]}, "structure": {"cell": {"a": 6.182, "c": 12.149}, "sites": [["Ag", "2a", 0, 0, 0], ["Cu", "4d", 0, 0.5, 0.25], ["Sb", "2b", 0, 0, 0.5], ["Te", "8i", 0.2465, 0.2465, 0.1418]], "relaxed_in": "r²SCAN+rVV10", "starting_structure": "a calculated one from the Alexandria database", "slab": {"atoms": 24, "thickness_A": 16.5, "surface_cell": {"a": 6.18, "b": 7.48, "gamma": 114.4}}}, "ground_state": {"method": "r²SCAN+rVV10", "program": "dft", "energy_above_hull_meV_per_atom": 43, "magnetic_order": "none"}, "notes_on_the_results": {"notes": ["Relaxing moves Ag atoms by up to 1.2 Å, so the values are of a face that has rearranged, and may no longer end as it was cut.", "Another cut of this face gives 0.45 J/m², as the mean of its two sides.", "Another cut of this face gives 0.46 J/m²."]}, "run_times": {"this_property": ["The learned potential PET-OMat, first guess at the structure, which DFT may not use (8 atoms): 18 s on 4 vCPUs (Intel Xeon).", "The learned potential PET-OMat, screening and relaxations of candidate slabs, 3 runs (at most 112 atoms): from 51 s (1 face) to 4.3 min (13 faces) on 16 vCPUs, summing to 7.1 min.", "r²SCAN+rVV10 relaxation in a fixed cell (24 atoms, 25 k-points, cell with vacuum, 5 steps): 6 s on one H100 GPU.", "r²SCAN+rVV10 single point (24 atoms, 56 k-points, cell with vacuum): 60 s on 16 vCPUs (AMD EPYC).", "r²SCAN+rVV10 single point, 2 runs: 7.2 min (8 atoms, 1,064 k-points) and 17 min (16 atoms, 432 k-points) on 4 vCPUs.", "r²SCAN+rVV10 relaxation in a fixed cell, 5 runs (cell with vacuum): from 31 s (24 atoms, 36 k-points, 5 steps) to 7.4 min (48 atoms, 18 k-points, 9 steps) on 16 vCPUs, summing to 12 min.", "r²SCAN+rVV10 single point, 7 runs: from 35 s (24 atoms, 81 k-points, cell with vacuum) to 4.1 min (48 atoms, 36 k-points, cell with vacuum) on 16 vCPUs, summing to 12 min.", "r²SCAN+rVV10 single point with band energies (48 atoms, 36 k-points, bands at 14 k-points, cell with vacuum): 1.9 min on 16 vCPUs (AMD EPYC).", "Together these used 11 vCPU-hours and 6 s of an H100.", "These runs were for 6 cuts of its faces together."]}}